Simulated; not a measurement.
{"formula": "La2RhGe", "space_group": "P2_1/m", "property": "optical response and colour of a metal", "method": {"name": "r²SCAN", "program": "dft", "known_error": "In our tests on 21 metals, its reflectance near 633 nm missed the measured one by 4 percentage points in the median, but by 19 to 28 in copper, TiN and AuAl₂, and in an earlier test by 38 in VN."}, "notes": ["The spectrum is that of independent particles, without local fields or spin–orbit coupling. The free electrons' damping isn't calculated, but taken as 0.1 eV. The transitions between bands are smeared by 0.1 eV, and their lifetimes, which would smooth peaks and dips, are left out.", "A reflectance is a flat surface's at normal incidence, and the colour is that of its mirror reflection in daylight. They and ε are means over polarisations. The film is free-standing and has that mean ε, and the sunlight is AM1.5G. The sphere is far smaller than the wavelength, and a value for a range is a mean over photon energy. The dip is the lowest clear local minimum from 390 to 750 nm, and its place is only rough.", "r²SCAN misplaces the f levels of La, so the transitions from or to them are unreliable.", "The lowest plasmon is taken as the first energy at which ε₁ rises through zero with an ε₂ under 2, or under 5 if that zero is sharp. The strongest peak of energy loss can lie far higher. Over 8 eV ε₁ often grazes zero, so the plasmon can be many eV wide, and another zero could have counted. Its energy hasn't been tested against measurement."], "caution": "The crystal's structure or ground state is in some doubt; see the notes after the results.", "structure": {"cell": {"a": 6.009, "b": 4.593, "c": 8.185, "beta": 110.68}, "sites": [["La", "2e", 0.1864, 0.25, 0.4231], ["La", "2e", 0.7109, 0.25, 0.9412], ["Rh", "2e", 0.2045, 0.25, 0.7726], ["Ge", "2e", 0.6257, 0.25, 0.2938]], "relaxed_in": "r²SCAN", "starting_structure": "a calculated one from the Alexandria database"}, "values": {"unscreened_plasma_energy_of_free_electrons_eV": 2.68, "least_unscreened_plasma_energy_over_polarisations_eV": 1.73, "polarisation_of_plasmon_and_onset": "in the direction in which the crystal conducts best", "lowest_plasmon_eV": 11.45, "interband_onset_eV": null, "reflectance_percent": {"450 nm": 45, "550 nm": 44, "633 nm": 49, "650 nm": 49}, "permittivity_at_633_nm": {"ε1": 2.9, "ε2": 17}, "dip_in_reflectance": {"wavelength_nm": 480, "reflectance_percent": 44}, "interband_ε2": {"0.5 eV": 23, "0.75 eV": 27, "1 eV": 27, "1.25 eV": 26, "1.5 eV": 21, "2 eV": 17, "3 eV": 15, "5 eV": 8.0}, "colour_CIELAB": {"L*": 73, "a*": 3, "b*": 0, "C*": 3}, "sunlight_absorbed_by_an_opaque_piece_percent": 49, "daylight_through_a_10_nm_film_percent": 30, "width_of_hyperbolic_range_eV": 0.0, "absorption_of_a_small_sphere_in_water_um2_per_um3": {"400 to 700 nm": 15, "700 to 1350 nm": 5.8}, "mean_interband_ε2_from_800_to_2500_nm": 25}, "ground_state": {"method": "r²SCAN", "program": "dft", "energy_above_hull_meV_per_atom": 80, "magnetic_order": "none"}, "notes_on_the_results": {"notes": ["The free electrons' plasma energy is 2.68 eV (3.4 along b, 2.7 at 50° from a and 1.7 at 29° from c). The plasmon is given for light polarised in the direction in which the crystal conducts best. That polarisation's ε₁ first rises through zero at 0.76 eV, but with an ε₂ of 27 that is too damped to count as a plasmon. The lowest zero that is sharp, or has little loss, is the plasmon at 11.45 eV.", "For light polarised in the direction in which the crystal conducts best, the ε₂ of the transitions between bands is already over 1 at 0.3 eV, the lowest energy that is looked at, so no onset is given. A clear window, in which it stays under 1 just above the plasmon, is looked for only where the plasmon lies under 5 eV.", "At 633 nm, by axis, ε is −0.58 + 16i at 52° from c, 2.1 + 14i along b and 7.0 + 22i at 32° from a. Depending on the polarisation, the reflectance runs from 45 to 51%, a contrast of 7 points by the unrounded values.", "The absorption of a small sphere of it in water has no strong, clear peak between 0.5 and 5 eV, but rises to 61 μm² per μm³ by 5 eV. The sphere's plasmon needs ε₁ near −3.5 and a small ε₂.", "From 2.95 eV to 4.41 eV, ε₁ is negative for one polarisation and positive for another, and that is the widest of several such stretches. But to count as hyperbolic it has to be larger in size than ε₂ in both, and no such range is 0.05 eV wide. Within that stretch it comes nearest at 3.88 eV, where ε is −2.0 + 9.7i at 32° from c and 1.6 + 10i along b.", "The remaining notes are on the crystal's structure and ground state.", "The crystal's relaxation moved far from the starting structure."]}, "run_times": {"this_property": ["r²SCAN single point with independent-particle optics (8 atoms, 270 k-points, 135-point k-mesh for the optics, 171 bands, k·p interpolation between the k-points): 4.1 min on 4 vCPUs (Intel Xeon)."]}}